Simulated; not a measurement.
{"material": "amorphous Si₅₈N₃₀H₁₂ at 2.165 g/cm³", "family": "covalent amorphous films", "design": {"base": "Si", "second": "H", "second_percent": 12, "third": "N", "third_percent": 30, "fourth": null, "fourth_percent": 0, "packing": 84}, "nominal_atomic_percent": {"H": 12.0, "N": 30.0, "Si": 58.0}, "method": "One cell of this glass, which learned potentials quenched from the melt and DFT then relaxed. One cell's values scatter about the glass's. Springs hindered gas molecules from forming while it was hot, and where there is Si they also hinder any O from bonding to C or H. The density is an input. So fast a quench leaves far more dangling bonds than a real film has, and the composition may really crystallise or unmix. VASP then calculated the cells in r²SCAN+rVV10 at one k-point, without spin. A cell counts as relaxed if no force is over 0.15 eV/Å. A learned potential proposes how the ions follow a strain or a field, and directions in which it slides are pinned. That can leave one cell's modulus a fifth too high. The moduli are Voigt's averages, an upper bound. Neighbours are counted within 0.4 Å of the sum of their covalent radii but not across four-membered rings, and their means are over the atoms other than hydrogen. The mean bond length averages each kind of bond's median, and leaves out bonds to hydrogen. The formation energy is from the elements' crystals and molecules, whose runs had their own cutoff and k-meshes, with no correction. The electrons' responses are plain r²SCAN's. The spectrum is of independent electrons on a finer mesh, with the empty bands raised by HSE06's shift. The index is at 633 nm, from ε∞ in a finite field, with that spectrum's dispersion. A defect's absorption can pull a cell's index below √ε∞.", "check_against_measurements": {"summary": "Against measurements on deposited films, at their measured densities, this method's mean error, and its root-mean-square error in a change, were: Young's modulus 15% high and 31% (9 cases, and 4 with no value); index 31% high and 76% (10 cases, and 7 with no value); dielectric constant κ 4% low and 23% (13 cases, and 1 with no value). Over amorphous materials of all sorts, they were 1% high and 2% for 50 bond lengths, and 1% high and 13% for 53 coordination numbers. The index did no better than predicting no change. No formation energy or thermal conductivity was compared.", "properties": {"Young's modulus": {"bar": "missed, with an error in a change of 31%, against a bar of 22% and 143% for predicting no change", "least_change_taken_as_resolved": "37%"}, "dielectric constant κ": {"bar": "missed, with an error in a change of 23%, against a bar of 15% and 40% for predicting no change", "least_change_taken_as_resolved": "27%"}, "mean bond length": {"bar": "missed, with an error in a change of 2.7% among films, against a bar of 2% and 22% for predicting no change", "least_change_taken_as_resolved": "4%"}, "mean coordination number": {"bar": "missed, with an error in a change of 13% (15% among films), against a bar of 10% and 69% for predicting no change", "least_change_taken_as_resolved": "17%"}}, "failed": {"refractive index": "an error in a change of 76%, against a bar of 3.5% and 18% for predicting no change"}}, "atoms_in_the_cell": {"H": 14, "N": 32, "Si": 63}, "density_g_per_cm3": 2.165, "youngs_modulus_gpa": 103.829, "mean_coordination": 3.642, "mean_bond_length_angstrom": 2.045, "formation_energy_ev_per_atom": -0.364, "pressure_gpa": -3.653, "bulk_modulus_gpa": 58.415, "shear_modulus_gpa": 43.127, "failures": [], "structure_from_the_learned_potential": {"cubic_cell_side_angstrom": 11.962, "positions_angstrom": {"H": [[11.8, 3.997, 1.15], [7.038, 1.673, 0.969], [4.99, 10.699, 4.746], [9.457, 3.13, 0.45], [9.928, 2.535, 4.276], [9.355, 11.864, 2.037], [1.522, 9.622, 1.282], [2.052, 7.617, 2.723], [0.785, 0.618, 1.26], [3.667, 0.803, 11.013], [7.589, 3.806, 6.64], [4.485, 6.145, 11.744], [3.201, 10.871, 0.197], [8.788, 5.295, 2.96]], "N": [[0.691, 4.46, 1.444], [2.044, 6.615, 2.551], [9.973, 11.613, 11.029], [2.3, 2.194, 3.295], [10.262, 6.376, 7.913], [11.287, 6.09, 3.2], [11.015, 4.487, 5.773], [4.429, 9.931, 2.311], [4.647, 8.781, 11.66], [8.749, 11.153, 1.636], [2.431, 5.326, 11.281], [6.24, 11.896, 2.804], [4.426, 1.845, 1.403], [0.198, 6.979, 0.497], [10.159, 7.643, 10.584], [5.374, 8.126, 4.529], [5.684, 11.556, 0.089], [4.626, 3.404, 4.221], [0.097, 11.954, 0.858], [3.405, 4.382, 1.775], [6.84, 6.915, 0.321], [2.034, 8.087, 10.53], [4.725, 7.168, 2.044], [4.419, 3.282, 10.717], [10.908, 9.494, 0.665], [0.683, 10.611, 10.765], [6.986, 8.992, 2.269], [9.407, 7.348, 1.434], [1.995, 2.612, 11.788], [8.311, 9.227, 11.707], [0.227, 5.999, 9.859], [11.922, 8.61, 8.682]], "Si": [[3.631, 5.927, 2.607], [7.543, 10.65, 2.753], [2.479, 9.305, 6.108], [8.87, 1.021, 7.986], [5.355, 8.54, 2.861], [10.541, 4.695, 7.469], [7.87, 8.11, 1.026], [9.668, 7.662, 6.853], [10.981, 1.023, 6.956], [4.247, 2.191, 5.527], [5.166, 7.26, 0.405], [11.108, 7.146, 9.239], [3.208, 9.963, 8.433], [0.106, 5.4, 4.656], [3.744, 8.393, 10.183], [5.894, 0.823, 1.334], [1.715, 11.436, 5.591], [11.691, 8.803, 6.955], [2.798, 0.243, 7.692], [7.626, 4.079, 9.886], [9.487, 10.419, 0.255], [4.898, 1.437, 7.688], [11.298, 10.911, 5.821], [8.095, 8.882, 8.079], [1.241, 3.214, 4.4], [7.118, 6.41, 10.588], [4.538, 8.316, 6.047], [11.054, 2.75, 5.237], [5.684, 11.261, 8.302], [3.652, 2.075, 11.738], [6.354, 0.204, 10.497], [2.994, 0.767, 4.149], [10.671, 7.827, 0.294], [1.218, 7.282, 5.753], [0.393, 4.455, 9.068], [3.244, 6.233, 6.42], [3.782, 2.957, 2.683], [8.562, 8.245, 10.265], [8.638, 7.713, 4.775], [8.756, 0.714, 10.347], [5.72, 2.513, 9.785], [5.112, 6.575, 9.372], [8.646, 10.203, 4.917], [2.509, 4.63, 8.008], [0.692, 2.371, 10.479], [1.198, 9.398, 9.64], [4.705, 11.274, 3.407], [4.503, 10.287, 0.553], [2.221, 2.888, 6.549], [0.46, 10.287, 0.528], [8.501, 3.453, 7.78], [11.697, 0.147, 11.1], [9.621, 6.532, 2.956], [9.352, 2.893, 10.931], [3.643, 4.736, 10.069], [1.277, 6.618, 11.067], [2.116, 4.173, 0.585], [6.188, 7.529, 7.448], [7.752, 10.983, 7.082], [0.989, 1.563, 8.179], [6.423, 6.783, 5.141], [0.517, 6.089, 1.948], [4.577, 5.162, 4.616]]}}, "structure_relaxed_by_dft": {"cubic_cell_side_angstrom": 11.962, "positions_angstrom": {"H": [[11.824, 3.975, 1.168], [7.06, 1.714, 0.987], [4.988, 10.745, 4.763], [9.414, 3.172, 0.51], [9.906, 2.492, 4.317], [9.38, 11.895, 1.993], [1.548, 9.542, 1.278], [2.046, 7.635, 2.684], [0.685, 0.597, 1.421], [3.676, 0.795, 11.015], [7.593, 3.775, 6.604], [4.429, 6.186, 11.725], [3.189, 10.939, 0.23], [8.79, 5.242, 2.952]], "N": [[0.713, 4.447, 1.461], [2.042, 6.626, 2.535], [10.011, 11.628, 11.026], [2.306, 2.205, 3.29], [10.241, 6.336, 7.917], [11.276, 6.084, 3.193], [11.035, 4.456, 5.794], [4.453, 9.955, 2.302], [4.592, 8.822, 11.638], [8.776, 11.166, 1.613], [2.435, 5.329, 11.279], [6.266, 11.901, 2.803], [4.443, 1.863, 1.41], [0.178, 6.939, 0.493], [10.13, 7.578, 10.604], [5.413, 8.158, 4.526], [5.7, 11.586, 0.09], [4.605, 3.432, 4.24], [0.132, 11.904, 0.882], [3.419, 4.396, 1.778], [6.806, 6.947, 0.292], [1.996, 8.079, 10.52], [4.717, 7.196, 2.039], [4.431, 3.301, 10.741], [10.908, 9.459, 0.637], [0.676, 10.602, 10.781], [7.001, 9.006, 2.26], [9.382, 7.332, 1.437], [2.0, 2.618, 11.77], [8.317, 9.235, 11.692], [0.226, 5.989, 9.852], [11.839, 8.6, 8.707]], "Si": [[3.633, 5.948, 2.61], [7.575, 10.662, 2.747], [2.472, 9.253, 5.981], [8.909, 1.031, 8.004], [5.369, 8.559, 2.854], [10.538, 4.66, 7.483], [7.86, 8.117, 1.014], [9.636, 7.621, 6.857], [11.034, 1.015, 6.974], [4.236, 2.203, 5.535], [5.129, 7.296, 0.384], [11.071, 7.114, 9.255], [3.032, 9.899, 8.34], [0.086, 5.416, 4.668], [3.701, 8.411, 10.152], [5.92, 0.849, 1.346], [1.731, 11.422, 5.566], [11.632, 8.762, 6.974], [2.859, 0.194, 7.607], [7.614, 4.091, 9.873], [9.506, 10.419, 0.233], [4.95, 1.485, 7.683], [11.298, 10.901, 5.852], [8.098, 8.878, 8.074], [1.233, 3.216, 4.365], [7.098, 6.423, 10.568], [4.528, 8.345, 6.017], [11.068, 2.732, 5.23], [5.854, 11.367, 8.28], [3.654, 2.069, 11.742], [6.41, 0.232, 10.518], [3.002, 0.771, 4.13], [10.651, 7.787, 0.298], [1.154, 7.231, 5.838], [0.374, 4.436, 9.093], [3.224, 6.238, 6.455], [3.791, 2.972, 2.68], [8.559, 8.237, 10.262], [8.652, 7.68, 4.778], [8.805, 0.751, 10.364], [5.719, 2.535, 9.792], [5.081, 6.6, 9.377], [8.686, 10.184, 4.899], [2.529, 4.598, 8.024], [0.708, 2.356, 10.475], [1.132, 9.387, 9.643], [4.724, 11.294, 3.404], [4.495, 10.325, 0.549], [2.199, 2.894, 6.532], [0.475, 10.237, 0.549], [8.489, 3.437, 7.764], [11.733, 0.143, 11.137], [9.602, 6.495, 2.949], [9.333, 2.925, 10.988], [3.657, 4.744, 10.073], [1.268, 6.602, 11.071], [2.13, 4.179, 0.581], [6.145, 7.573, 7.474], [7.857, 10.974, 7.046], [1.071, 1.524, 8.161], [6.427, 6.797, 5.155], [0.514, 6.077, 1.95], [4.573, 5.185, 4.622]]}}, "run_times": ["melt and quenches on learned NEPs in LAMMPS, and an anneal on PET-MAD-S 1.6, 6 runs (109 to 110 atoms): 4,088 to 4,382 s each on 4 vCPUs (Intel Xeon).", "r²SCAN+rVV10 relaxation in VASP, 6 runs (109 to 110 atoms): 473 to 1,290 s each on 16 vCPUs (AMD EPYC, Intel Xeon).", "r²SCAN response to a field in VASP, 4 runs (109 to 110 atoms): 1,432 to 3,377 s each on 16 vCPUs (AMD EPYC).", "r²SCAN response to a field in VASP (again, by damped steps, as the Born charges had missed their sum rule), 4 runs (109 to 110 atoms): 2,827 to 15,875 s each on 16 vCPUs (AMD EPYC).", "r²SCAN+rVV10 force constants in VASP, 4 runs (109 to 110 atoms): 591 to 1,082 s each on 16 vCPUs (AMD EPYC, Intel Xeon).", "r²SCAN+rVV10 elastic constants in VASP, 6 runs (109 to 110 atoms): 1,079 to 1,986 s each on 16 vCPUs (AMD EPYC, Intel Xeon).", "HSE06 levels in VASP, 4 runs (109 to 110 atoms): 132 to 166 s each on 16 vCPUs (AMD EPYC).", "r²SCAN optical spectrum in VASP, 4 runs (109 to 110 atoms): 467 to 830 s each on 16 vCPUs (AMD EPYC)."]}